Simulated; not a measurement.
{"conductor": "Ru (hcp)", "boundary": "(41-52) twin boundary", "disorientation_deg": 35, "series": ["The resistance of grain boundaries in Ru (hcp): twins by 180° about the boundary's normal", "The resistance of the (41-52) twin boundary in hcp conductors"], "method": "Landauer transmission at zero bias between two semi-infinite perfect crystals, from plane-wave PAW DFT in our DFT code, in r²SCAN, PBEsol and LAK (the meta-GGA of Lebeda, Aschebrock and Kümmel), all on one structure. The junction's potential comes from a slab of 192 atoms, with about 15 Å or more of each crystal, k-points that span 38 Å or more, a Gaussian smearing of 0.1 eV and no search for lower electronic states. The program then solved that slab again with Fermi–Dirac occupations at 300 K, on k-points that it chose for an error of 1% in the resistance (62 inequivalent ones in r²SCAN, where the table of runs counts the first run's). Each crystal's potential comes from a bulk run of its own. The plane waves fade out smoothly around 450 eV in r²SCAN, 360 eV in PBEsol and 570 eV in LAK. The conductance per area, G, is averaged over the electrons' energies at 300 K, with the atoms at rest, and is summed over 432 inequivalent k-points in r²SCAN, which the program refined. With G₁ and G₂ the perfect crystals' ballistic conductances, the specific resistance is 1/G − (1/G₁ + 1/G₂)/2, a formula that takes the arriving electrons' directions to be randomised. 1 fΩ m² is 10⁻¹⁵ Ω m².", "structure_found_by": "The clean boundary is flat, ordered and at 0 K. 517 trials on interatomic potentials, ranked by the learned potential PET-MAD, proposed its forms. r²SCAN relaxed the best in a periodic bicrystal, whose boundaries are about 12 Å apart, and this is the lowest that ended soundly, or the simplest that ties with it. It was then set between two perfect crystals at r²SCAN's lattice, which were held at the offset of that bicrystal's grains, and r²SCAN relaxed the 18 Å between them again, in a slab with about 7 Å or more of each.", "tests": "On 15 ordered grain boundaries in 11 conductors, 25 Å of each crystal in the slab changed the resistance by at most 0.5%. Relaxing a region about 10 Å thicker around each of those boundaries changed its resistance by at most 2%. As a second code, SIESTA with TBtrans repeated 200 of our smaller ordered boundaries in PBEsol, on the same structures and by the same formula. Of those, 95 had a guest, and 183 were drawn at random. It gave no result on 2 more. Our DFT code's whole resistance differed from SIESTA's by a median 1.3%, and by at most 20%.", "lab_check": "This method missed its lab check. As a share of what measured polycrystals show for each boundary crossed, which is itself uncertain by up to twofold, the median resistance of clean coincidence boundaries was about 90% in Al, 20% in Cu and 20% in Ni. Against less certain measurements it was about 50% in Au and 80% in Mo. Aluminium's coherent twin resisted 9 times as much as in its one measurement, in each of two programs. Earlier studies by this method missed too, as real boundaries in bulk metals resisted more than the calculated ones.", "results": {"r²SCAN": {"specific_resistance_fOhm_m2": 0.707, "conductance_per_fOhm_m2": 0.7309, "perfect_crystal's_ballistic_conductance_per_fOhm_m2": 1.51, "percent_of_channels_reflected": 51.6, "program's_estimate_of_the_k_sum's_error_in_the_conductance_percent": 0.8}, "PBEsol": {"specific_resistance_fOhm_m2": 0.708, "conductance_per_fOhm_m2": 0.7281, "perfect_crystal's_ballistic_conductance_per_fOhm_m2": 1.5, "percent_of_channels_reflected": 51.6, "program's_estimate_of_the_k_sum's_error_in_the_conductance_percent": 0.8}, "LAK": {"specific_resistance_fOhm_m2": 0.714, "conductance_per_fOhm_m2": 0.7273, "perfect_crystal's_ballistic_conductance_per_fOhm_m2": 1.51, "percent_of_channels_reflected": 52.0, "program's_estimate_of_the_k_sum's_error_in_the_conductance_percent": 0.8}}, "range_across_methods_as_percent_of_their_mean": 1.1, "resistivity_that_one_such_boundary_across_a_line_every_10_nm_would_add_uOhm_cm": {"r²SCAN": 7.07, "PBEsol": 7.08, "LAK": 7.14}, "copper_calculated_likewise": {"boundary": "Σ5 (210)[001] symmetric tilt boundary", "specific_resistance_fOhm_m2": {"r²SCAN": 0.142, "PBEsol": 0.14, "LAK": 0.146}, "this_boundary's_over_that": {"r²SCAN": 5.0, "PBEsol": 5.1, "LAK": 4.9}}, "the_boundary": {"about": "In r²SCAN, for the clean boundary in the periodic bicrystal. A bond joins atoms within 3.24 Å. An atom is disturbed if its neighbours lie, as a root mean square, over a tenth of the shortest bond from their places in either grain.", "lattice_constants_A": [2.704, 2.704, 4.262], "energy_J_m2": 2.119, "excess_volume_A3_per_A2": 0.35, "repeat's_area_A2": 54.3, "the_boundary's_plane_is": "a mirror", "disturbed_atoms_per_nm2": 29.5, "net_bonds_missing_per_nm2": 16.6, "shortest_distances_A": {"bicrystal": {"Ru–Ru": 2.27}, "bulk": {"Ru–Ru": 2.64}}}, "its_electrons": {"method": "r²SCAN", "percent_reflected_at_0.15_eV_below_the_Fermi_level_at_it_and_0.15_eV_above": [51, 52, 51], "least_and_most_Bader_charge_e": {"between_the_crystals": {"Ru": [-0.03, 0.02]}, "in_the_lower_crystal": {"Ru": 0.0}}}, "structure": {"repeat_in_the_plane_A": [[6.8859, 0.0, 0.0], [2.6711, 7.8878, 0.0]], "lower_crystal": {"fills_the_heights_below_A": 3.157, "vectors_A": [[-6.8859, 0.0, 0.0], [-2.6711, -7.8878, 0.0], [2.1238, 1.5983, 0.4969]], "atoms_A": [["Ru", 6.226, 1.263, 4.897], ["Ru", 3.845, 1.83, 5.891]]}, "atoms_between_A": [["Ru", 2.785, 1.731, 3.403], ["Ru", 2.528, 4.358, 3.41], ["Ru", 4.906, 3.324, 3.906], ["Ru", 4.652, 5.955, 3.908], ["Ru", 7.034, 4.93, 4.389], ["Ru", 6.78, 7.558, 4.401], ["Ru", 2.268, 6.523, 4.904], ["Ru", 6.229, 1.263, 4.9], ["Ru", 1.728, 0.238, 5.379], ["Ru", 1.47, 2.867, 5.391], ["Ru", 3.846, 1.833, 5.911], ["Ru", 3.589, 4.462, 5.895], ["Ru", 5.716, 6.069, 6.375], ["Ru", 5.968, 3.437, 6.37], ["Ru", 8.102, 5.021, 6.904], ["Ru", 7.84, 7.663, 6.907], ["Ru", 7.294, 1.374, 7.352], ["Ru", 3.34, 6.646, 7.356], ["Ru", 2.772, 0.324, 7.906], ["Ru", 2.53, 2.948, 7.915], ["Ru", 4.921, 1.96, 8.365], ["Ru", 4.654, 4.585, 8.372], ["Ru", 6.996, 3.502, 8.839], ["Ru", 6.72, 6.148, 8.865], ["Ru", 2.309, 5.152, 9.3], ["Ru", 8.915, 7.802, 9.366], ["Ru", 1.417, 1.445, 9.898], ["Ru", 4.373, 6.698, 9.958], ["Ru", 3.851, 0.469, 10.308], ["Ru", 3.632, 3.083, 10.382], ["Ru", 5.701, 4.645, 10.903], ["Ru", 5.983, 2.029, 11.054], ["Ru", 7.923, 6.319, 11.14], ["Ru", 1.24, 3.674, 11.142], ["Ru", 3.417, 5.279, 12.278], ["Ru", 0.444, 0.006, 12.278], ["Ru", 2.639, 1.588, 12.278], ["Ru", 5.481, 6.834, 12.278], ["Ru", 1.24, 3.674, 13.414], ["Ru", 7.923, 6.319, 13.416], ["Ru", 5.983, 2.029, 13.502], ["Ru", 5.701, 4.645, 13.653], ["Ru", 3.632, 3.083, 14.174], ["Ru", 3.851, 0.469, 14.248], ["Ru", 4.373, 6.698, 14.598], ["Ru", 1.417, 1.445, 14.658], ["Ru", 8.915, 7.802, 15.19], ["Ru", 2.309, 5.152, 15.256], ["Ru", 6.72, 6.148, 15.691], ["Ru", 6.996, 3.502, 15.717], ["Ru", 4.654, 4.585, 16.184], ["Ru", 4.921, 1.96, 16.191], ["Ru", 2.53, 2.948, 16.641], ["Ru", 2.772, 0.324, 16.65], ["Ru", 3.34, 6.646, 17.201], ["Ru", 7.294, 1.374, 17.204], ["Ru", 7.84, 7.663, 17.649], ["Ru", 8.102, 5.021, 17.652], ["Ru", 5.968, 3.437, 18.186], ["Ru", 5.716, 6.069, 18.181], ["Ru", 3.589, 4.462, 18.661], ["Ru", 3.846, 1.833, 18.645], ["Ru", 1.47, 2.867, 19.165], ["Ru", 1.728, 0.238, 19.177], ["Ru", 6.229, 1.263, 19.657], ["Ru", 2.268, 6.523, 19.652], ["Ru", 6.78, 7.558, 20.155], ["Ru", 7.034, 4.93, 20.167], ["Ru", 4.652, 5.955, 20.648], ["Ru", 4.906, 3.324, 20.65], ["Ru", 2.528, 4.358, 21.146], ["Ru", 2.785, 1.731, 21.153]], "upper_crystal": {"fills_the_heights_above_A": 21.399, "vectors_A": [[6.8859, 0.0, 0.0], [2.6711, 7.8878, 0.0], [-2.1238, -1.5983, 0.4969]], "atoms_A": [["Ru", 3.331, 6.625, 17.175], ["Ru", 5.712, 6.058, 18.169]]}}, "run_times": ["r²SCAN relaxation between two leads, in our DFT code (128 atoms): 22 s on one H200.", "r²SCAN transmission in our DFT code (192 atoms): 406 s on one H200.", "PBEsol transmission in our DFT code (192 atoms): 481 s on one H200.", "LAK transmission in our DFT code (192 atoms): 605 s on one H200."]}